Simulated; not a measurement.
{"formula": "CoPt6Cu", "space_group": "Fm-3m", "property": "magnetic ground state among collinear orders", "method": {"name": "r²SCAN", "program": "dft", "known_error": "On metals of V to Ni other than oxides and halides in our tests, it told rightly whether a magnet has a net moment or is an antiferromagnet in 82 of 96, made strong magnets' net moments 14% too large on average, and gave moments to 13 of 22 that have no magnetic order. Its competing phases and elements may have used any of our builds. Put on one zero, their energies agreed within 0.13 meV per atom in nine of ten, but about one magnetic run in fifty ended in another state."}, "notes": ["The moments are spins alone, and a site's is that within a sphere whose radius is about 0.4 of its atom's shortest bond.", "The values with spin–orbit coupling rest on a further run, with no atom moved and the spins started along c. All the others leave it out.", "The polarisation is averaged over about 0.1 eV.", "Moments that are too large can reverse the polarisation's sign, as they do in iron.", "r²SCAN puts the magnetic metals Cr, Fe and Co too low in energy beside many of their compounds, so one that has been made can seem unstable, most of all where that element is among its competing phases.", "In our tests r²SCAN made most magnetic metals' net moments too large, a few by over half. A weak moment can be several times too large, and even a large one may not be real."], "caution": "Some of these results are doubtful; see the notes after them.", "structure": {"cell": {"a": 7.733}, "sites": [["Co", "4a", 0, 0, 0], ["Pt", "24d", 0, 0.25, 0.25], ["Cu", "4b", 0.5, 0.5, 0.5]], "relaxed_in": "r²SCAN", "starting_structure": "a calculated one, made by putting other elements into a structure from the Materials Project or the Crystallography Open Database and relaxing it with the learned potential PET-OMat"}, "values": {"magnetic_order": "ferromagnetic", "kind_of_order_is_decided_in_this_method": true, "net_moment_μB_per_formula_unit": 2.95, "magnetisation_T": 0.3, "site_moments_μB": {"Co": 2.3, "Pt": 0.14, "Cu": -0.05}, "spin_polarisation_at_fermi_level_percent": 10, "without_it_on_the_same_k_points": {"sizes_of_spin_moments_μB": {"Co": 2.27, "Pt": 0.11}, "net_spin_moment_μB_per_formula_unit": 2.71}, "list_of_orders": [{"order": "parallel spins", "energy_meV_per_magnetic_atom": 0}, {"order": "spins opposed in 2/3 of the Co–Co pairs at 5.47 Å", "energy_meV_per_magnetic_atom": 5.2}, {"order": "spins opposed in half of the Co–Co pairs at 5.47 Å", "energy_meV_per_magnetic_atom": 13.9}, {"order": "spins opposed in 7/12 of the Co–Co pairs at 5.47 Å", "energy_meV_per_magnetic_atom": 15.5}]}, "measured": ["Measured on CuCoPt6 (alloy, Pm-3m): saturation moment per atom 0.35 μB (5 K, SQUID magnetization at 5 T)."], "ground_state": {"method": "r²SCAN", "program": "dft", "energy_above_hull_meV_per_atom": 9}, "notes_on_the_results": {"notes": ["By their coarse meshes of k-points, the list's energies can be several meV off.", "The crystal lies 9 meV per atom above another structure of this formula, one from Alexandria in space group P4/mmm.", "This is the lowest state found from five collinear starts. The list's distances and energies, per Co, are from rougher runs with fewer k-points, on the structure relaxed from parallel spins. With the two compared states relaxed and with the full k-points, the best other state lies 12.4 meV per Co higher. The list leaves out the state without moments, which lies at +889.", "Spin–orbit coupling takes the ground state's density of states at the Fermi level from 0.84 to 1.10 per eV per atom. So large a change may come from a sharp peak, and is then unreliable."]}}